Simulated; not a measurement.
{"formula": "Li2O", "space_group": "Fm-3m", "property": "refractive index and optical absorption", "method": {"name": "r²SCAN by independent particles, moved to HSE06's gap, without excitons, local fields, phonons or spin–orbit coupling", "program": "dft", "known_error": "In our tests on 54 crystals with direct gaps over 1.2 eV, it missed the refractive index measured below the gap by 3% on average, while Abbe numbers were about a quarter too high, and absorption near the edge was often only half the measured."}, "notes": ["The onsets rest on HSE06's gap, which is too narrow in such oxides, and leave out excitons, which lower a real edge and so take back some of that error: little of it in MgO, and more than all of it in cubic Li₂O.", "The remaining notes are on the crystal's structure and ground state.", "The gap in r²SCAN is typically 20 to 30% too narrow, by our tests."], "values": {"refractive_index_at_long_wavelengths": 1.61, "electronic_permittivity": 2.6, "refractive_index_at_589_nm": 1.63, "abbe_number": 54, "onset_of_direct_absorption_at_1_per_μm_eV": 7.16, "onset_above_band_gap_eV": 0.51, "onset_of_direct_absorption_at_10_per_μm_eV": 7.48, "direct_absorption_at_589_nm_per_μm": 0, "efficiency_of_an_ideal_solar_cell_0.5_μm_thick_by_direct_absorption_percent": 0.0}, "measured": ["The measured optical gap is about 6.6 eV, at an unstated temperature, by optical absorption, taken here to be of the form with space group Fm-3m (quoted by Syrotyuk and Shved, arXiv:1510.06546, 2015).", "The measured electronic permittivity is 2.68, on a single crystal (quoted by Sony and Shukla, arXiv:0801.3308, 2008).", "The measured refractive index is 1.644, for light of 589 nm (quoted by Wikipedia).", "A measured optical gap includes the effect of vibrations, which usually narrow it, by as much as 1 eV in the widest gaps. The exciton's binding lowers it too, and only some calculations include that. It can lie above a calculated one where the gap is indirect or forbidden, or where it is read from a Tauc plot, which depends on the kind of transition that is assumed.", "An index that is measured with visible or near-infrared light lies above its long-wavelength limit, and the more so the nearer the light is to the gap.", "Measured: electronic permittivity 2.68 (infrared reflectivity).", "Measured: refractive index 1.64 (at 590 nm).", "Measured: refractive index 1.644 (cubic, at 589 nm, 298 K).", "Measured: refractive index 1.644 (at 589.3 nm, 293 K)."], "structure": {"cell": {"a": 4.573}, "sites": [["Li", "8c", 0.25, 0.25, 0.25], ["O", "4a", 0, 0, 0]], "relaxed_in": "r²SCAN", "starting_structure": "a calculated one from the Open Quantum Materials Database"}, "ground_state": {"method": "r²SCAN", "program": "dft", "energy_above_hull_meV_per_atom": 0, "magnetic_order": "none"}, "notes_on_the_results": {"notes": ["Every transition is moved up by 0.96 eV, which makes the least direct gap 7.16 eV, as in HSE06. The band gap in HSE06 is 6.65 eV, and without phonons nothing is absorbed between the two.", "The transition across r²SCAN's least direct gap, at Γ, is allowed: its Kane energy 2|p|²/m is 7.04 eV, as a mean over polarisations. That is summed over the 3 transitions within about 0.03 eV of the lowest.", "Up to 14 eV, the mean ε₂, smoothed, has peaks of 4.7 at 8.8 eV, 4.0 at 10.4 eV and 2.7 at 13.2 eV.", "The remaining notes are on the crystal's structure and ground state.", "The crystal's relaxation began in space group Pnnm with 6 atoms in the primitive cell, and ended within 0.03 Å of the higher symmetry of space group Fm-3m."]}, "run_times": {"this_property": ["HSE06 single point with band energies (3 atoms, 6×6×6 k-mesh, bands at 1 k-point): 8 s on 16 vCPUs (AMD EPYC).", "r²SCAN single point with independent-particle optics, 2 runs (3 atoms, 9×9×9 k-mesh): 2 s (1 k-point for the optics, 6 empty bands) and 3 s (8 empty bands) on 4 vCPUs (AMD EPYC).", "Together these used 2.5 vCPU-minutes."]}}